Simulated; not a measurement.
{"formula": "TaV2", "space_group": "Fd-3m", "property": "the elastic constants, and the bulk, shear and Young's moduli", "method": {"name": "small strains, starting from the crystal as relaxed in r²SCAN+D3", "program": "our DFT code", "run_in": "r²SCAN+D3", "as_run": ["Our DFT code strained the relaxed crystal, in r²SCAN+D3."], "in_general": "The cell is strained slightly along each independent direction, its atoms are relaxed, and the elastic constants are read from the stresses, in the ground state's own method and magnetic order. The moduli are Hill's means for a dense polycrystal at 0 K. They say how a perfect crystal gives at first, and nothing of when it yields or breaks. Our DFT code, VASP or ABINIT gives the forces and stresses, and our own scripts fit the constants to them. Outside our DFT code they also relax the atoms, and they correct VASP's stress for its cutoff."}, "notes": ["Our DFT code strained the relaxed crystal, in r²SCAN+D3."], "values": {"bulk_modulus_in_GPa": 216, "shear_modulus_in_GPa": 34, "Young's_modulus_in_GPa": 98}, "structure": {"origin_choice": 2, "cell": {"a": 7.06}, "sites": [["Ta", "8a", 0.125, 0.125, 0.125], ["V", "16d", 0.5, 0.5, 0.5]], "relaxed_in": "r²SCAN+D3", "starting_structure": "a measured one from the Crystallography Open Database"}, "notes_on_the_results": {"notes": ["Elastic constants in GPa (atoms relaxed under strains of about 2%): C₁₁ = 278, C₁₂ = 184, C₄₄ = 28.0.", "A polycrystal, by Hill's mean: bulk modulus 216 GPa, shear modulus 34.4 GPa, Young's modulus 98.1 GPa, Poisson's ratio 0.42."]}, "run_times": {"this_calculation": ["Our DFT code, r²SCAN+D3 relaxation in a fixed cell for the elastic constants, 2 runs (6 atoms, 14×14×14 k-mesh, 3 steps): 38 to 40 s each on 16 vCPUs (Intel Xeon)."]}}